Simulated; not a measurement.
{"formula": "CsK2Mg3H9", "space_group": "R-3m", "property": "refractive index and optical absorption", "method": {"name": "r²SCAN by independent particles, moved to HSE06's gap, without excitons, local fields, phonons or spin–orbit coupling", "program": "dft", "known_error": "In our tests on 54 crystals with direct gaps over 1.2 eV, it missed the refractive index measured below the gap by 3% on average, while Abbe numbers were about a quarter too high, and absorption near the edge was often only half the measured."}, "notes": ["The onsets share the error of HSE06's gap. In our tests on 150 semiconductors to which it gave 1 to 4 eV, HSE06 missed the measured gap by 0.3 eV on average, and was up to about 1 eV too narrow in ionic ones.", "Coordinates of k are in the reciprocal axes of the conventional cell.", "The remaining notes are on the crystal's structure and ground state.", "The gap in r²SCAN is typically 20 to 30% too narrow, by our tests."], "values": {"refractive_index_at_long_wavelengths": 1.75, "electronic_permittivity": 3.07, "refractive_index_at_589_nm": 1.8, "refractive_index_at_589_nm_by_polarisation": {"across c": 1.79, "along c": 1.8}, "birefringence_at_long_wavelengths": 0.002, "birefringence_at_589_nm": 0.004, "abbe_number": 24, "onset_of_direct_absorption_at_1_per_μm_eV": 4.7, "onset_above_band_gap_eV": 1.02, "onset_of_direct_absorption_at_10_per_μm_eV": 5.49, "direct_absorption_at_589_nm_per_μm": 0, "efficiency_of_an_ideal_solar_cell_0.5_μm_thick_by_direct_absorption_percent": 0.0}, "structure": {"cell": {"a": 5.966, "c": 21.981}, "sites": [["Cs", "3a", 0, 0, 0], ["K", "6c", 0, 0, 0.2138], ["Mg", "3b", 0, 0, 0.5], ["Mg", "6c", 0, 0, 0.3791], ["H", "9e", 0.5, 0, 0], ["H", "18h", 0.1434, 0.8566, 0.558]], "relaxed_in": "r²SCAN", "starting_structure": "a calculated one, made by putting other elements into a structure from the Materials Project or the Crystallography Open Database and relaxing it with the learned potential PET-OMat"}, "ground_state": {"method": "r²SCAN", "program": "dft", "energy_above_hull_meV_per_atom": 34, "magnetic_order": "none"}, "notes_on_the_results": {"notes": ["Every transition is moved up by 0.47 eV, which makes the least direct gap 4.19 eV, as in HSE06. The band gap in HSE06 is 3.68 eV, and without phonons nothing is absorbed between the two.", "The transition across r²SCAN's least direct gap, at the zone-boundary point k = (0, 0, 1.5), is forbidden or nearly so: its Kane energy 2|p|²/m is under 0.01 eV. The first transition at that point whose mean Kane energy is 1 eV or more lies 1.65 eV higher.", "Direct absorption that is under 1 per μm, but can still matter in a thick piece, begins at the least direct gap of 4.19 eV.", "Some polarisation reaches 1 per μm at 4.63 eV, and at 5.19 eV all of them do, a spread of 0.56 eV. By axis, it is first reached at 4.63 eV across c and 5.19 eV along c. In between, the strongest absorption falls back to 1.6 per μm, at 5.05 eV.", "Up to 11 eV, the mean ε₂, smoothed by 0.1 eV, has a peak of 7.9 at 6.8 eV."]}, "run_times": {"this_property": ["HSE06 single point with band energies (15 atoms, 25 k-points, bands at 2 k-points): 10 s on 16 vCPUs (Intel Xeon).", "r²SCAN single point with independent-particle optics (15 atoms, 108 k-points, 81 bands, k·p interpolation between the k-points): 34 s on 4 vCPUs (Intel Xeon).", "r²SCAN single point with independent-particle optics (15 atoms, 108 k-points, 1 k-point for the optics, 28 empty bands): 18 s on 4 vCPUs (Intel Xeon).", "Together these used 6.1 vCPU-minutes."]}}